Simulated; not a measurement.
{"material": "amorphous Hf₅₈La₄₂ oxide", "family": "amorphous high-κ oxides", "design": {"base": "La", "second": "Hf", "second_percent": 58, "third": null, "third_percent": 0, "fourth": null, "fourth_percent": 0, "nitrogen": 0}, "nominal_atomic_percent": {"Hf": 20.79, "La": 15.05, "O": 64.16}, "method": "One cell of this glass, which learned potentials quenched from the melt and DFT then relaxed. One cell's values scatter about the glass's. Springs kept the hot anions from pairing. So fast a quench leaves more disorder than a real glass has, and the composition may really crystallise or unmix. VASP then calculated the cells in r²SCAN+rVV10 at one k-point, without spin. A cell counts as relaxed if no force is over 0.15 eV/Å. A learned potential proposes how the ions follow a strain or a field, and directions in which it slides are pinned. That can leave one cell's modulus a fifth too high. The moduli are Voigt's averages, an upper bound. Neighbours are counted within 1.32 times the cation's usual distance to its three nearest anions, and their means are over the cations. The mean bond length averages each kind of bond's median. The formation energy is from the elements' crystals and molecules, whose runs had their own cutoff and k-meshes, with no correction. The electrons' responses are plain r²SCAN's. The spectrum is of independent electrons on a finer mesh, with the empty bands raised by HSE06's shift. Tauc's line is fitted where α is 30,000 to 200,000 per cm, and no gap is given where it ends well below the cells' lowest transitions. The index is at 633 nm, from ε∞ in a finite field, with that spectrum's dispersion.", "check_against_measurements": {"summary": "Against measurements on dense films and bulk glasses of oxides and oxynitrides, this method's mean error, and its root-mean-square error in a change, were: density 1% low and 5% (45 cases); Young's modulus 18% low and 21% (29 cases); index 1% high and 3% (34 cases); dielectric constant κ 3% low and 37% (76 cases); Tauc gap 13% low and 23% (31 cases, and 1 with no value). Over amorphous materials of all sorts, they were 1% high and 2% for 50 bond lengths, and 1% high and 13% for 53 coordination numbers. No formation energy or thermal conductivity was compared.", "properties": {"density": {"bar": "met", "least_change_taken_as_resolved": "12%"}, "Young's modulus": {"bar": "missed, with an error in a change of 21% (23% among films), against a bar of 11% and 64% for predicting no change", "least_change_taken_as_resolved": "26%"}, "refractive index": {"bar": "missed, with an error in a change of 4.1% among films, against a bar of 3.5% and 19% for predicting no change", "least_change_taken_as_resolved": "7%"}, "dielectric constant κ": {"bar": "missed, with an error in a change of 37% (45% among films), against a bar of 15% and 90% for predicting no change", "least_change_taken_as_resolved": "57%"}, "Tauc gap": {"bar": "missed, with an error in a change of 23%, against a bar of 9% and 39% for predicting no change", "least_change_taken_as_resolved": "26%"}, "mean bond length": {"bar": "missed, with an error in a change of 2.7% among films, against a bar of 2% and 22% for predicting no change", "least_change_taken_as_resolved": "4%"}, "mean coordination number": {"bar": "missed, with an error in a change of 13% (15% among films), against a bar of 10% and 69% for predicting no change", "least_change_taken_as_resolved": "17%"}}}, "known_limit": "In the comparison with measurements, five of nine films with much La or Zr had a calculated κ of 1.6 to 1.8 times the measured one, though two of LaLuO₃ had a third too little. So a rise in κ that comes from adding either may not be real.", "atoms_in_the_cell": {"Hf": 21, "La": 16, "O": 66}, "density_g_per_cm3": 7.892, "youngs_modulus_gpa": 89.933, "mean_coordination": 6.486, "mean_bond_length_angstrom": 2.281, "formation_energy_ev_per_atom": -3.758, "bulk_modulus_gpa": 101.599, "shear_modulus_gpa": 33.248, "failures": [], "structure_from_the_learned_potential": {"cubic_cell_side_angstrom": 11.416, "positions_angstrom": {"Hf": [[5.357, 2.244, 5.854], [3.891, 0.914, 10.92], [3.67, 9.426, 9.748], [5.925, 6.113, 1.736], [3.272, 8.898, 5.821], [9.36, 5.579, 9.114], [3.992, 3.898, 0.774], [4.088, 6.256, 4.154], [5.848, 0.831, 2.165], [1.695, 7.172, 10.111], [10.33, 3.007, 7.369], [10.577, 3.472, 4.175], [8.898, 0.362, 2.671], [3.933, 5.555, 7.345], [1.968, 3.242, 5.923], [9.241, 0.841, 10.166], [6.311, 6.728, 10.081], [9.272, 6.479, 3.094], [10.075, 7.631, 11.278], [6.897, 3.622, 3.457], [0.305, 2.471, 1.489]], "La": [[3.633, 8.897, 1.875], [7.321, 9.828, 11.35], [0.777, 10.436, 0.244], [1.523, 3.293, 9.674], [8.982, 0.153, 6.062], [8.723, 3.78, 0.534], [6.835, 9.348, 4.162], [1.428, 11.146, 7.657], [9.545, 8.938, 8.208], [0.314, 9.107, 4.249], [5.948, 10.369, 7.652], [6.372, 3.281, 8.944], [0.55, 6.278, 7.046], [7.563, 5.691, 6.072], [2.681, 0.682, 3.51], [1.223, 5.813, 1.819]], "O": [[4.59, 10.858, 2.879], [7.823, 5.412, 1.985], [4.531, 11.3, 9.343], [10.004, 5.587, 11.12], [9.253, 7.886, 1.632], [1.617, 9.368, 9.572], [3.327, 1.783, 5.673], [1.928, 5.37, 10.876], [7.25, 10.585, 2.087], [11.409, 4.267, 5.898], [3.25, 10.478, 0.103], [7.6, 4.983, 10.114], [5.92, 5.366, 3.929], [1.348, 8.132, 6.198], [1.553, 9.741, 2.387], [2.218, 4.412, 7.662], [9.344, 0.097, 0.656], [10.836, 4.345, 2.228], [9.392, 6.611, 7.319], [9.999, 1.312, 8.354], [5.132, 5.522, 11.267], [0.9, 2.132, 7.296], [7.518, 0.345, 4.28], [8.355, 7.443, 9.838], [5.824, 0.338, 0.214], [11.181, 6.78, 3.6], [5.765, 3.938, 1.716], [1.973, 1.008, 10.046], [10.246, 1.918, 2.844], [3.473, 9.626, 7.681], [3.347, 7.893, 11.066], [5.641, 8.645, 9.517], [5.733, 5.804, 8.313], [3.055, 4.95, 5.318], [3.687, 5.61, 2.178], [1.163, 2.789, 4.048], [10.886, 10.317, 6.874], [9.906, 10.576, 3.899], [4.783, 3.646, 7.171], [4.083, 1.852, 1.407], [4.1, 2.967, 10.363], [10.763, 2.363, 11.17], [11.149, 7.111, 9.25], [6.896, 3.482, 5.473], [8.228, 7.349, 4.463], [0.595, 7.706, 0.453], [6.379, 1.23, 7.183], [10.993, 4.388, 8.713], [8.866, 4.634, 4.18], [2.846, 7.828, 3.965], [2.743, 6.827, 8.397], [5.073, 9.791, 5.514], [2.138, 10.511, 5.24], [8.561, 4.074, 7.794], [9.731, 2.296, 5.569], [1.24, 0.808, 1.67], [8.08, 10.842, 9.318], [7.863, 9.559, 6.548], [1.969, 3.544, 1.173], [10.157, 9.497, 10.514], [5.393, 2.195, 3.785], [4.507, 7.037, 6.031], [7.635, 2.092, 2.209], [6.494, 7.624, 0.524], [7.935, 2.226, 10.362], [5.362, 7.657, 3.004]]}}, "structure_relaxed_by_dft": {"cubic_cell_side_angstrom": 11.392, "positions_angstrom": {"Hf": [[5.377, 2.208, 5.816], [3.853, 0.927, 10.864], [3.68, 9.42, 9.727], [5.893, 6.093, 1.745], [3.294, 8.899, 5.802], [9.334, 5.549, 9.082], [3.934, 3.942, 0.722], [4.064, 6.258, 4.154], [5.809, 0.836, 2.084], [1.73, 7.143, 10.105], [10.308, 2.995, 7.357], [10.538, 3.471, 4.185], [8.864, 0.365, 2.674], [3.925, 5.555, 7.321], [1.959, 3.241, 5.914], [9.226, 0.841, 10.147], [6.3, 6.722, 10.076], [9.255, 6.436, 3.107], [10.088, 7.578, 11.242], [6.86, 3.599, 3.421], [0.28, 2.473, 1.517]], "La": [[3.63, 8.877, 1.861], [7.378, 9.759, 11.343], [0.774, 10.438, 0.236], [1.492, 3.289, 9.674], [8.987, 0.143, 6.062], [8.693, 3.766, 0.524], [6.829, 9.336, 4.164], [1.449, 11.122, 7.634], [9.528, 8.903, 8.195], [0.332, 9.1, 4.246], [5.963, 10.364, 7.669], [6.33, 3.269, 8.927], [0.553, 6.278, 7.015], [7.479, 5.667, 6.05], [2.706, 0.717, 3.499], [1.215, 5.809, 1.863]], "O": [[4.58, 10.834, 2.844], [7.781, 5.361, 2.012], [4.423, 11.328, 9.239], [10.004, 5.539, 11.09], [9.255, 7.824, 1.623], [1.63, 9.329, 9.554], [3.33, 1.801, 5.664], [2.081, 5.345, 10.871], [7.224, 10.574, 2.086], [11.386, 4.249, 5.904], [3.256, 10.464, 0.098], [7.571, 4.981, 10.099], [5.871, 5.324, 3.93], [1.372, 8.133, 6.187], [1.541, 9.712, 2.363], [2.253, 4.358, 7.664], [9.33, 0.081, 0.66], [10.776, 4.363, 2.238], [9.353, 6.598, 7.307], [10.0, 1.3, 8.346], [5.119, 5.517, 11.236], [0.901, 2.108, 7.272], [7.518, 0.377, 4.292], [8.352, 7.424, 9.853], [5.798, 0.313, 0.144], [11.156, 6.754, 3.666], [5.699, 3.937, 1.697], [1.906, 0.995, 10.067], [10.178, 1.939, 2.845], [3.499, 9.552, 7.669], [3.39, 7.871, 11.028], [5.664, 8.665, 9.517], [5.706, 5.821, 8.309], [2.971, 5.0, 5.323], [3.66, 5.62, 2.176], [1.15, 2.797, 4.018], [10.881, 10.27, 6.866], [9.888, 10.563, 3.895], [4.838, 3.688, 7.066], [4.054, 1.862, 1.363], [4.066, 2.97, 10.294], [10.717, 2.34, 11.157], [11.144, 7.076, 9.247], [6.915, 3.427, 5.423], [8.174, 7.314, 4.443], [0.633, 7.653, 0.467], [6.384, 1.252, 7.211], [10.979, 4.382, 8.689], [8.838, 4.63, 4.197], [2.834, 7.834, 3.957], [2.698, 6.795, 8.353], [5.08, 9.816, 5.515], [2.161, 10.515, 5.239], [8.538, 4.055, 7.781], [9.708, 2.288, 5.567], [1.225, 0.822, 1.69], [8.085, 10.798, 9.284], [7.854, 9.524, 6.529], [1.926, 3.55, 1.175], [10.146, 9.459, 10.517], [5.358, 2.162, 3.744], [4.54, 7.027, 6.012], [7.59, 2.084, 2.165], [6.47, 7.613, 0.547], [7.899, 2.211, 10.329], [5.35, 7.636, 3.031]]}}, "run_times": ["melt and quench on the learned potential PET-MAD-S 1.6 (with VASP's single points, to correct its pressure), 6 runs (98 to 103 atoms): 3,716 to 6,586 s each on 4 vCPUs (AMD EPYC, Intel Xeon).", "r²SCAN+rVV10 relaxation in VASP, 6 runs (98 to 103 atoms): 702 to 4,659 s each on 16 vCPUs (AMD EPYC, Intel Xeon).", "r²SCAN response to a field in VASP, 4 runs (98 to 103 atoms): 1,738 to 3,389 s each on 16 vCPUs (AMD EPYC, Intel Xeon).", "r²SCAN+rVV10 force constants in VASP, 4 runs (98 to 103 atoms): 907 to 2,552 s each on 16 vCPUs (AMD EPYC).", "r²SCAN+rVV10 elastic constants in VASP, 6 runs (98 to 103 atoms): 1,480 to 4,938 s each on 16 vCPUs (AMD EPYC, Intel Xeon).", "HSE06 levels in VASP, 4 runs (98 to 103 atoms): 371 to 561 s each on 16 vCPUs (AMD EPYC, Intel Xeon).", "r²SCAN optical spectrum in VASP, 4 runs (98 to 103 atoms): 807 to 1,834 s each on 16 vCPUs (AMD EPYC)."]}